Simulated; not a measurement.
{"formula": "C18H16N2S4", "space_group": "P2_1/c", "property": "refractive index and optical absorption", "method": {"name": "r²SCAN+rVV10 by independent particles, moved to HSE06's gap, without excitons, local fields, phonons or spin–orbit coupling", "program": "dft", "known_error": "In our tests on three crystals of molecules or rare-gas atoms the refractive index was 6 to 9% too high, partly because their relaxed cells are denser than the measured ones."}, "notes": ["Local fields, which are strong in a molecule or a molecular ion, would lower the index most along its bonds, and can halve the birefringence.", "The onsets rest on HSE06's gap, which is too narrow in such crystals, and leave out excitons, which lower a real edge and so take back much of that error, or reverse it. In our two tests, that gap lay 0.3 and 0.4 eV above the measured edge of absorption.", "Coordinates of k are in the reciprocal axes of the conventional cell.", "The remaining notes are on the crystal's structure and ground state.", "In a crystal of molecules, the gap in r²SCAN+rVV10 was typically 35 to 45% narrower than by G₀W₀ in our tests."], "structure": {"cell": {"a": 10.74, "b": 4.801, "c": 16.396, "beta": 105.43}, "sites": [["C", "4e", 0.0658, 0.072, 0.0094], ["C", "4e", 0.1165, 0.6659, 0.7374], ["C", "4e", 0.1603, 0.5989, 0.4758], ["C", "4e", 0.1514, 0.6331, 0.1869], ["C", "4e", 0.2128, 0.5398, 0.8009], ["C", "4e", 0.2804, 0.557, 0.1977], ["C", "4e", 0.3014, 0.222, 0.4113], ["C", "4e", 0.343, 0.6184, 0.8113], ["C", "4e", 0.3779, 0.6809, 0.2603], ["H", "4e", 0.0159, 0.6113, 0.7285], ["H", "4e", 0.0553, 0.2219, 0.4799], ["H", "4e", 0.0758, 0.5314, 0.1389], ["H", "4e", 0.1039, 0.1, 0.0778], ["H", "4e", 0.1256, 0.6317, 0.4077], ["H", "4e", 0.1771, 0.6976, 0.0068], ["H", "4e", 0.3046, 0.1024, 0.6575], ["H", "4e", 0.4779, 0.6198, 0.2701], ["N", "4e", 0.1927, 0.1528, 0.3586], ["S", "4e", 0.3212, 0.0501, 0.9961], ["S", "4e", 0.4408, 0.0646, 0.395]], "relaxed_in": "r²SCAN+rVV10", "starting_structure": "a measured one from the Crystallography Open Database"}, "values": {"refractive_index_at_long_wavelengths": 1.95, "electronic_permittivity": 3.78, "refractive_index_at_589_nm": 2.02, "refractive_index_at_589_nm_by_polarisation": {"along b": 1.96, "at 36° from c": 1.98, "at 51° from a": 2.12}, "birefringence_at_long_wavelengths": 0.145, "birefringence_at_589_nm": 0.156, "abbe_number": 16, "onset_of_direct_absorption_at_1_per_μm_eV": 4.16, "onset_above_band_gap_eV": 0.05, "onset_of_direct_absorption_at_10_per_μm_eV": 4.17, "direct_absorption_at_589_nm_per_μm": 0, "efficiency_of_an_ideal_solar_cell_0.5_μm_thick_by_direct_absorption_percent": 0.0}, "ground_state": {"method": "r²SCAN+rVV10", "program": "dft", "energy_above_hull_meV_per_atom": 171, "magnetic_order": "none"}, "notes_on_the_results": {"notes": ["Every transition is moved up by 0.72 eV, which makes the least direct gap 4.16 eV, as in HSE06. The band gap in HSE06 is 4.11 eV, and without phonons nothing is absorbed between the two.", "The transition across r²SCAN+rVV10's least direct gap, at a point near k = (0, 0.48, 0), is weak: its Kane energy 2|p|²/m is 0.48 eV, as a mean over polarisations. Several states lie at each end, and the Kane energy is summed over those at one end. The first transition at that point whose mean Kane energy is 1 eV or more lies 0.09 eV higher. But absorption is strong just above that gap, so the transition across the least direct gap doesn't describe the edge.", "The polarisations' onsets lie close together: their spread, from where one reaches 1 per μm to where all do, is 0.01 eV.", "Up to 11 eV, the mean ε₂, smoothed by 0.1 eV, has peaks of 6.1 at 4.4 eV, 2.1 at 6.4 eV, 2.6 at 7.4 eV and 2.8 at 8.1 eV.", "The remaining notes are on the crystal's structure and ground state.", "Its volume ends 6% smaller than in the measured structure from which it began. The calculation leaves out thermal and zero-point expansion."]}, "run_times": {"this_property": ["HSE06 single point with band energies (80 atoms, 8 k-points, bands at 7 k-points): 54 s on 32 vCPUs (Intel Xeon).", "r²SCAN+rVV10 single point with independent-particle optics (80 atoms, 24 k-points, 12-point k-mesh for the optics, 317 bands, k·p interpolation between the k-points): 42 s on 16 vCPUs (AMD EPYC).", "r²SCAN+rVV10 single point with independent-particle optics (80 atoms, 24 k-points, 1 k-point for the optics, 112 empty bands): 26 s on 16 vCPUs (AMD EPYC).", "Together these used 47 vCPU-minutes."]}}